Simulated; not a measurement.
{"molecule": "ZrCpF3", "what": "How (cyclopentadienyl)trifluorozirconium ionises, takes up an electron and breaks into ions, in the gas", "formula": "C5H5F3Zr", "ligands": {"Cp": "cyclopentadienyl"}, "about": "Each species is calculated as one molecule in vacuum, in its lowest form found. Molecules are chosen to fill series, and some have never been made.", "series": ["The ions of MCpF3, in the gas", "The ions of ZrF3X, in the gas", "The ions of ZrCpX3, in the gas", "The ions of ZrCpFₙ, in the gas", "Ions by the loss of Cp from MCpF3, in the gas", "Ions by the loss of X from ZrF3X, in the gas", "Ions by the loss of Cp from ZrCpX3, in the gas", "Ions by the loss of Cp from ZrCpFₙ, in the gas", "Ions by the loss of F from MCpF3, in the gas", "Ions by the loss of F from ZrF3X, in the gas", "Ions by the loss of X from ZrCpX3, in the gas", "Ions by the loss of F from ZrCpFₙ, in the gas"], "method": {"program": "PySCF 2.15.1, with density fitting. Our own code converges most of its orbitals, by direct minimisation, moves the atoms, and does some of its sums in a faster order.", "structures": "Relaxed in ωB97X-D3(BJ) and def2-TZVP (def2-SVP on C and H past 12 atoms), with core potentials beyond Kr, and with diffuse s and p functions for an anion. Differences of its forces gave the harmonic vibrations. Hirshfeld's charges and spins rest on spherical, spin-restricted Hartree–Fock atoms in their ground configurations, with fractional fillings.", "search": "A neutral's shapes, conformers and spins were searched with the learned potential OrbMol-v2, and then with DFT. Each ion was relaxed in its likely spins, first in def2-SVP, from the neutral's structure, from forms that the potential proposed and, with up to 8 atoms, from stretched and bent ones. It's the lowest form that any start reached, even if its bonds changed. Other isomers weren't searched for, and may lie lower.", "energies": "Differences of single points on those structures, with all electrons and scalar relativity (X2C), in x2c-TZVPPall with diffuse s, p and d functions (on H, x2c-TZVPall with a diffuse s). Each electronic state is the lowest found in ωB97X-D3(BJ), and the other methods start from it. Open shells are unrestricted, and so is a singlet where that was found to lower it. The main method is ωB97M-V, whose VV10 term is added after convergence, and B2GP-PLYP is a double hybrid. Each species has the spin that is lowest in ωB97M-V, unless all three other functionals put another lower. PBE0, and r²SCAN more so, tend to spread a hole or an extra electron too widely, which makes such ions too stable. An anion counts only if it holds its electron, in ωB97M-V and at its own structure, since the energy of one that doesn't depends on the basis.", "shared_terms": "Every method's value includes the same spin–orbit shift, from two-component X2C with Boettger's screening, in a split-valence basis, with 30% exact and 70% non-collinear Slater exchange, whose spin part is scaled where a transition metal's spin would otherwise change. In tests that scaling itself lowered a state by up to 0.14 eV (2% of an ionisation energy), and which states had it isn't recorded. The shift can also miss much of a degenerate level's lowering, which matters most in small radicals of heavy metals. Adiabatic values and thresholds are for 0 K, with the same unscaled zero-point energies. Vertical ones have none. An affinity is positive where the anion lies below the neutral.", "neutrals_whose_search_was_refined_in_PBE0-D3(BJ)_in_dft": ["ZrCpF3", "ZrF3", "Cp", "ZrCpF2"]}, "checks_against_measurements": ["On 24 measured vertical ionisation energies of transition metals' compounds (d⁰ and d¹⁰ halides and oxides, metallocenes and two carbonyls), ωB97M-V is off by a mean of 0.22 eV (2.3%), which passes the limit of 5% that was set beforehand, as do its trends. It had no case like this one, so this counts as unchecked.", "On 23 measured adiabatic ionisation energies of transition metals' compounds (small oxides, carbonyls, Cp compounds and three monofluorides), ωB97M-V is off by a mean of 0.22 eV (2.9%), which passes the limit of 5% that was set beforehand, as do its trends. It had no case like this one, so this counts as unchecked.", "On 36 measured adiabatic electron affinities of transition metals' compounds (mostly oxides and carbonyls, with only two halides), ωB97M-V is off by a mean of 0.20 eV (9.8%), which passes the limit of 12% that was set beforehand, as do its trends. It had no case like this one, so this counts as unchecked.", "On 14 measured vertical detachment energies (two thirds of them of metal halides' closed-shell anions), ωB97M-V is off by a mean of 0.13 eV (2.7%), but that is too few to judge. It gave no value for 1 more. Its mean signed error is -2.0%, and its largest is 0.22 eV. Its differences between related molecules are 17% off, and 5 of the 5 that are clearly not zero have the right sign. The other methods' mean errors are PBE0-D3(BJ) 11.1% on 14, r²SCAN-D4 15.0% on 14, B2GP-PLYP-D3(BJ) 5.4% on 14, CCSD(T) 1.2% on 14.", "On 16 measured thresholds of dissociative ionisation (of halomethanes, three hydrides and three carbonyls), ωB97M-V is off by a mean of 0.25 eV (2.1%), which passes the limit of 3% that was set beforehand, as do its trends. It had no case like this one, so this counts as unchecked.", "Vertical affinities and the other thresholds have no check of their own."], "check_of_the_search": "120 of these molecules, of up to 25 atoms, were drawn at random and calculated again from other starts, with twice the search. Of 63 main-group ones, 59 kept their ionisation energies and adiabatic affinity within 0.05 eV (about 0.5% of an ionisation energy), and in 1 a value changed by over 0.2 eV or only one search found the ion. Of 57 with a transition metal, 54 kept their ionisation energies and adiabatic affinity within 0.05 eV (about 0.5% of an ionisation energy), and in none a value changed by over 0.2 eV or only one search found the ion.", "check_in_a_second_code": "Psi4 1.11 repeated ωB97M-V's single points for 56 small molecules drawn at random, from its own first guess and with no search for the electronic state. Of 99 adiabatic ionisation energies and affinities, 88 agree within 0.02 eV (about 0.2% of an ionisation energy, or 1% of an affinity), and 9 differ by over 0.1 eV. In 8 of those Psi4's total energies are the higher, as they would be if it stopped in a higher state. The median difference is 0.3 meV. ", "ionisation": {"vertical_ionisation_energy": {"eV": {"ωB97M-V": 9.84, "PBE0-D3(BJ)": 9.78, "r²SCAN-D4": 9.63, "B2GP-PLYP-D3(BJ)": 9.87}, "agreement": "They agree on its sign, and span 0.24 eV (2% of ωB97M-V's).", "of_which_eV": {"spin–orbit": -0.01}}, "adiabatic_ionisation_energy": {"eV": {"ωB97M-V": 9.24, "PBE0-D3(BJ)": 9.2, "r²SCAN-D4": 9.08, "B2GP-PLYP-D3(BJ)": 9.31}, "agreement": "They agree on its sign, and span 0.23 eV (2% of ωB97M-V's).", "of_which_eV": {"zero-point": -0.09, "spin–orbit": 0.0}}, "the_ion's_relaxation_from_the_neutral's_structure_in_ωB97M-V_eV": -0.52, "the_orbital_that_is_emptied_in_ωB97M-V": {"percent_on": {"C 2p": 85, "Zr 4d": 8, "F 2p": 5}, "rms_radius_Å": 1.8, "without_that_electron_it_is_a": "doublet"}}, "attachment": {"adiabatic_electron_affinity": {"eV": {"ωB97M-V": 0.19, "PBE0-D3(BJ)": 0.18, "r²SCAN-D4": 0.22, "B2GP-PLYP-D3(BJ)": 0.13}, "agreement": "They agree on its sign, and span 0.09 eV (47% of ωB97M-V's).", "of_which_eV": {"zero-point": 0.07, "spin–orbit": 0.0}}, "anion's_vertical_detachment_energy": {"eV": {"ωB97M-V": 1.08, "PBE0-D3(BJ)": 1.11, "r²SCAN-D4": 1.08, "B2GP-PLYP-D3(BJ)": 1.03}, "agreement": "They agree on its sign, and span 0.08 eV (7% of ωB97M-V's).", "of_which_eV": {"spin–orbit": 0.0}}, "the_extra_electron's_orbital_in_the_relaxed_anion_in_ωB97M-V": {"percent_on": {"Zr 4d": 66, "Zr 5s": 13, "C 2p": 8, "F 2p": 7, "beyond the free atoms' filled and partly filled shells": 5}, "rms_radius_Å": 1.8, "without_that_electron_it_is_a": "singlet"}, "notes": ["At the neutral's structure, ZrCpF3⁻ isn't bound in these calculations, so no vertical affinity is given.", "With its dipole of 3.4 D in ωB97M-V, the neutral may hold an electron very weakly at its own structure, farther out than these bases reach."]}, "breaking": {"a_threshold_is": "The least energy that an electron has to bring, for two parts at rest in their lowest forms. An ion can appear later than that, since no barrier or rate of breaking is calculated, and attachment happens only at the molecule's resonances, which aren't calculated either. A negative threshold means that the step gives out energy. To break a bond into neutrals or an ion pair, an electron usually has to excite the molecule first, which can take several eV more than the energy given. Only the breaks that are listed were calculated, and another, such as one within a ligand or the loss of H2 or HX, may need less.", "breaks": [{"parts": [{"species": "ZrF3", "name": "zirconium trifluoride", "spins": {"ZrF3": "doublet", "ZrF3⁺": "singlet", "ZrF3⁻": "singlet"}, "in_ωB97M-V_eV": {"adiabatic ionisation energy": 7.88, "adiabatic electron affinity": 1.01}}, {"species": "Cp", "name": "cyclopentadienyl radical", "spins": {"Cp": "doublet", "Cp⁺": "triplet", "Cp⁻": "singlet"}, "in_ωB97M-V_eV": {"adiabatic ionisation energy": 8.32, "adiabatic electron affinity": 1.78}}], "thresholds": [{"bond dissociation energy at 0 K": "ZrCpF3 → ZrF3 + Cp", "eV": {"ωB97M-V": 4.19, "PBE0-D3(BJ)": 4.09, "r²SCAN-D4": 4.01, "B2GP-PLYP-D3(BJ)": 4.31}, "agreement": "They agree on its sign, and span 0.30 eV (7% of ωB97M-V's).", "of_which_eV": {"zero-point": -0.2, "spin–orbit": 0.0}}, {"dissociative ionisation": "e⁻ + ZrCpF3 → ZrF3⁺ + Cp + 2 e⁻", "eV": {"ωB97M-V": 12.08, "PBE0-D3(BJ)": 12.01, "r²SCAN-D4": 11.87, "B2GP-PLYP-D3(BJ)": 12.25}, "agreement": "They agree on its sign, and span 0.38 eV (3% of ωB97M-V's).", "of_which_eV": {"zero-point": -0.18, "spin–orbit": 0.0}, "dissociation_energy_of_ZrCpF3⁺_into_these_in_ωB97M-V_eV": 2.84}, {"dissociative ionisation": "e⁻ + ZrCpF3 → ZrF3 + Cp⁺ + 2 e⁻", "eV": {"ωB97M-V": 12.51, "PBE0-D3(BJ)": 12.34, "r²SCAN-D4": 12.21, "B2GP-PLYP-D3(BJ)": 12.5}, "agreement": "They agree on its sign, and span 0.30 eV (2% of ωB97M-V's).", "of_which_eV": {"zero-point": -0.13, "spin–orbit": 0.0}, "dissociation_energy_of_ZrCpF3⁺_into_these_in_ωB97M-V_eV": 3.27}, {"dissociative attachment": "e⁻ + ZrCpF3 → ZrF3⁻ + Cp", "eV": {"ωB97M-V": 3.18, "PBE0-D3(BJ)": 3.19, "r²SCAN-D4": 3.19, "B2GP-PLYP-D3(BJ)": 3.3}, "agreement": "They agree on its sign, and span 0.12 eV (4% of ωB97M-V's).", "of_which_eV": {"zero-point": -0.22, "spin–orbit": 0.0}, "dissociation_energy_of_ZrCpF3⁻_into_these_in_ωB97M-V_eV": 3.37}, {"dissociative attachment": "e⁻ + ZrCpF3 → ZrF3 + Cp⁻", "eV": {"ωB97M-V": 2.41, "PBE0-D3(BJ)": 2.36, "r²SCAN-D4": 2.32, "B2GP-PLYP-D3(BJ)": 2.48}, "agreement": "They agree on its sign, and span 0.16 eV (7% of ωB97M-V's).", "of_which_eV": {"zero-point": -0.2, "spin–orbit": 0.0}, "dissociation_energy_of_ZrCpF3⁻_into_these_in_ωB97M-V_eV": 2.6}, {"ion pair": "e⁻ + ZrCpF3 → ZrF3⁺ + Cp⁻ + e⁻", "eV": {"ωB97M-V": 10.3, "PBE0-D3(BJ)": 10.27, "r²SCAN-D4": 10.18, "B2GP-PLYP-D3(BJ)": 10.41}, "agreement": "They agree on its sign, and span 0.23 eV (2% of ωB97M-V's).", "of_which_eV": {"zero-point": -0.17, "spin–orbit": 0.0}}]}, {"parts": [{"species": "ZrCpF2", "name": "(cyclopentadienyl)difluorozirconium", "spins": {"ZrCpF2": "doublet", "ZrCpF2⁺": "singlet", "ZrCpF2⁻": "singlet"}, "in_ωB97M-V_eV": {"adiabatic ionisation energy": 6.76, "adiabatic electron affinity": 0.43}}, {"species": "F", "name": "fluorine atom", "spins": {"F": "doublet", "F⁺": "triplet", "F⁻": "singlet"}, "in_ωB97M-V_eV": {"adiabatic ionisation energy": 17.43, "adiabatic electron affinity": 3.34}}], "thresholds": [{"bond dissociation energy at 0 K": "ZrCpF3 → ZrCpF2 + F", "eV": {"ωB97M-V": 6.44, "PBE0-D3(BJ)": 6.29, "r²SCAN-D4": 6.45, "B2GP-PLYP-D3(BJ)": 6.44}, "agreement": "They agree on its sign, and span 0.16 eV (2% of ωB97M-V's).", "of_which_eV": {"zero-point": -0.08, "spin–orbit": 0.0}}, {"dissociative ionisation": "e⁻ + ZrCpF3 → ZrCpF2⁺ + F + 2 e⁻", "eV": {"ωB97M-V": 13.2, "PBE0-D3(BJ)": 13.06, "r²SCAN-D4": 13.24, "B2GP-PLYP-D3(BJ)": 13.22}, "agreement": "They agree on its sign, and span 0.18 eV (1% of ωB97M-V's).", "of_which_eV": {"zero-point": -0.06, "spin–orbit": 0.0}, "dissociation_energy_of_ZrCpF3⁺_into_these_in_ωB97M-V_eV": 3.96}, {"dissociative ionisation": "e⁻ + ZrCpF3 → ZrCpF2 + F⁺ + 2 e⁻", "eV": {"ωB97M-V": 23.87, "PBE0-D3(BJ)": 23.72, "r²SCAN-D4": 23.98, "B2GP-PLYP-D3(BJ)": 23.81}, "agreement": "They agree on its sign, and span 0.26 eV (1% of ωB97M-V's).", "of_which_eV": {"zero-point": -0.08, "spin–orbit": 0.0}, "dissociation_energy_of_ZrCpF3⁺_into_these_in_ωB97M-V_eV": 14.63}, {"dissociative attachment": "e⁻ + ZrCpF3 → ZrCpF2⁻ + F", "eV": {"ωB97M-V": 6.0, "PBE0-D3(BJ)": 5.92, "r²SCAN-D4": 6.08, "B2GP-PLYP-D3(BJ)": 5.96}, "agreement": "They agree on its sign, and span 0.16 eV (3% of ωB97M-V's).", "of_which_eV": {"zero-point": -0.14, "spin–orbit": 0.0}, "dissociation_energy_of_ZrCpF3⁻_into_these_in_ωB97M-V_eV": 6.19}, {"dissociative attachment": "e⁻ + ZrCpF3 → ZrCpF2 + F⁻", "eV": {"ωB97M-V": 3.1, "PBE0-D3(BJ)": 3.07, "r²SCAN-D4": 3.17, "B2GP-PLYP-D3(BJ)": 3.09}, "agreement": "They agree on its sign, and span 0.10 eV (3% of ωB97M-V's).", "of_which_eV": {"zero-point": -0.08, "spin–orbit": 0.0}, "dissociation_energy_of_ZrCpF3⁻_into_these_in_ωB97M-V_eV": 3.29}, {"ion pair": "e⁻ + ZrCpF3 → ZrCpF2⁺ + F⁻ + e⁻", "eV": {"ωB97M-V": 9.87, "PBE0-D3(BJ)": 9.84, "r²SCAN-D4": 9.95, "B2GP-PLYP-D3(BJ)": 9.87}, "agreement": "They agree on its sign, and span 0.11 eV (1% of ωB97M-V's).", "of_which_eV": {"zero-point": -0.06, "spin–orbit": 0.0}}]}], "notes": ["In ωB97M-V the lowest dissociative ionisation here is e⁻ + ZrCpF3 → ZrF3⁺ + Cp + 2 e⁻, at 12.08 eV. It's the lowest in the other methods too.", "In ωB97M-V the lowest dissociative attachment here is e⁻ + ZrCpF3 → ZrF3 + Cp⁻, at 2.41 eV. It's the lowest in the other methods too."]}, "structures": [{"species": "ZrCpF3", "spin": "singlet", "in_ωB97X-D3(BJ)": {"parts": [{"part": "Zr", "count": 1, "Hirshfeld_charge_e": 0.8}, {"part": "Cp", "count": 1, "distances_Å": {"Zr–C": [2.499, 2.503, 2.505, 2.505, 2.507]}, "Hirshfeld_charge_e": 0.06}, {"part": "F", "count": 3, "distances_Å": {"Zr–F": 1.918}, "Hirshfeld_charge_e": -0.28}], "angles_degrees": {"Cp–Zr–F": [113], "F–Zr–F": [106]}, "zero_point_energy_eV": 2.487, "atoms_Å": "Zr 0.000 0.000 0.000; C -0.783 2.299 -0.621; C -1.408 1.396 -1.521; C -0.398 0.818 -2.334; C 0.850 1.351 -1.928; C 0.611 2.268 -0.868; H -1.286 2.881 0.152; H -2.475 1.173 -1.567; H -0.554 0.064 -3.106; H 1.826 1.088 -2.335; H 1.374 2.827 -0.325; F -1.098 0.234 1.556; F 1.799 -0.170 0.643; F -0.470 -1.718 -0.714"}}, {"species": "ZrCpF3⁺", "spin": "doublet", "⟨S²⟩_in_ωB97M-V": 0.76, "starts_relaxed": {"by the learned potential": 24, "by DFT": 2}, "in_ωB97X-D3(BJ)": {"parts": [{"part": "Zr", "count": 1, "Hirshfeld_charge_e": 0.95, "Hirshfeld_spin": 0.07}, {"part": "Cp", "count": 1, "distances_Å": {"Zr–C": [2.603, 2.654, 2.656, 2.658, 2.658]}, "Hirshfeld_charge_e": 0.73, "Hirshfeld_spin": 0.89}, {"part": "F", "count": 3, "distances_Å": {"Zr–F": 1.877}, "Hirshfeld_charge_e": -0.23, "Hirshfeld_spin": 0.0}], "angles_degrees": {"Cp–Zr–F": [106, 107, 113], "F–Zr–F": [109, 114]}, "zero_point_energy_eV": 2.399, "atoms_Å": "Zr 0.000 0.000 0.000; C -0.820 2.364 -0.717; C -1.387 1.507 -1.691; C -0.297 0.904 -2.482; C 0.884 1.449 -2.046; C 0.567 2.407 -0.964; H -1.366 2.958 0.018; H -2.454 1.324 -1.848; H -0.436 0.179 -3.286; H 1.887 1.249 -2.429; H 1.299 3.039 -0.452; F -0.892 0.381 1.607; F 1.840 -0.160 0.330; F -0.766 -1.534 -0.761"}}, {"species": "ZrCpF3⁻", "spin": "doublet", "⟨S²⟩_in_ωB97M-V": 0.75, "starts_relaxed": {"by the learned potential": 24, "by DFT": 2}, "in_ωB97X-D3(BJ)": {"parts": [{"part": "Zr", "count": 1, "Hirshfeld_charge_e": 0.47, "Hirshfeld_spin": 0.74}, {"part": "Cp", "count": 1, "distances_Å": {"Zr–C": [2.476, 2.525, 2.53, 2.619, 2.622]}, "Hirshfeld_charge_e": -0.37, "Hirshfeld_spin": 0.17}, {"part": "F", "count": 2, "distances_Å": {"Zr–F": 2.005}, "Hirshfeld_charge_e": -0.36, "Hirshfeld_spin": 0.02}, {"part": "F", "count": 1, "distances_Å": {"Zr–F": 2.009}, "Hirshfeld_charge_e": -0.38, "Hirshfeld_spin": 0.04}], "angles_degrees": {"Cp–Zr–F": [104, 105, 147], "F–Zr–F": [89, 130]}, "zero_point_energy_eV": 2.42, "atoms_Å": "Zr 0.000 0.000 0.000; C -0.691 2.478 -0.506; C -1.363 1.607 -1.400; C -0.393 0.981 -2.239; C 0.880 1.485 -1.842; C 0.691 2.404 -0.777; H -1.160 3.049 0.296; H -2.436 1.408 -1.404; H -0.595 0.310 -3.075; H 1.845 1.176 -2.247; H 1.485 2.907 -0.224; F -1.598 0.131 1.204; F 1.949 -0.093 0.462; F -0.092 -2.000 0.166"}}], "run_times": ["ωB97X-D3(BJ) relaxations of a neutral species, with its vibrations, and its single points in four functionals and with spin–orbit coupling, and its ions at that structure, its Hartree–Fock orbitals and its dipole in small fields, in PySCF, 2 runs (13 to 14 atoms): 995 to 1,057 s each on 8 vCPUs (AMD EPYC).", "search over the ions' shapes, conformers and spins, with the learned potential OrbMol-v2, 4 runs (4 to 14 atoms): 17 to 92 s each on 4 vCPUs (AMD EPYC).", "ωB97X-D3(BJ) relaxations of a cation, with its vibrations, and its single points in four functionals and with spin–orbit coupling, in PySCF, 2 runs (13 to 14 atoms): 1,178 to 1,563 s each on 8 vCPUs (AMD EPYC, Intel Xeon).", "ωB97X-D3(BJ) relaxations of an anion, with its vibrations, and its single points in four functionals and with spin–orbit coupling, in PySCF, 2 runs (13 to 14 atoms): 1,213 to 1,932 s each on 8 vCPUs (AMD EPYC).", "ωB97X-D3(BJ) relaxations of a neutral species, with its vibrations, and its single points in four functionals and with spin–orbit coupling, and its ions at that structure, its Hartree–Fock orbitals and its dipole in small fields, in PySCF, 3 runs (1 to 10 atoms): 14 to 519 s each on 4 vCPUs (AMD EPYC).", "ωB97X-D3(BJ) relaxations of a cation, with its vibrations, and its single points in four functionals and with spin–orbit coupling, in PySCF, 3 runs (1 to 10 atoms): 10 to 537 s each on 4 vCPUs (AMD EPYC).", "ωB97X-D3(BJ) relaxations of an anion, with its vibrations, and its single points in four functionals and with spin–orbit coupling, in PySCF, 3 runs (1 to 10 atoms): 13 to 441 s each on 4 vCPUs (AMD EPYC)."]}